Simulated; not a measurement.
{"material": "amorphous Sb₄₆Se₅₄", "family": "selector and phase-change alloys", "design": {"base": "Se", "second": "Sb", "second_percent": 46, "third": null, "third_percent": 0, "fourth": null, "fourth_percent": 0}, "nominal_atomic_percent": {"Sb": 46.0, "Se": 54.0}, "method": "One cell of this glass, which learned potentials quenched from the melt and DFT then relaxed. One cell's values scatter about the glass's. The melts were cooled under a load, which was chosen to bring six trial glasses near their measured densities. So fast a quench leaves more disorder than a real glass has, and the composition may really crystallise or unmix. The cells were relaxed in r²SCAN+rVV10 at one k-point, without spin, first by VASP and then more tightly by our DFT code, which moved this cell's atoms by up to 0.50 Å. The density, the neighbours, the spectrum and HSE06's levels are our DFT code's, of the cells as it left them. The moduli, the formation energy and any dielectric constant are VASP's, of the cells as VASP had left them. A cell counts as relaxed if no force is over 0.15 eV/Å. A learned potential proposes how the ions follow a strain or a field, and directions in which it slides are pinned. That can leave one cell's modulus a fifth too high. The moduli are Voigt's averages, an upper bound. Neighbours are counted within 0.4 Å of the sum of their covalent radii but not across four-membered rings, and their means are over the atoms. The mean bond length averages each kind of bond's median. The formation energy is from the elements' crystals and molecules, whose runs had their own cutoff and k-meshes, with no correction. The electrons' responses are plain r²SCAN's. The spectrum is our DFT code's, of independent electrons on a 2×2×2 mesh, with the empty bands raised by HSE06's shift. Tauc's line is fitted where α is 100,000 to 400,000 per cm. The index is at 1550 nm, from that spectrum alone. The index leaves out the defects' absorption, below the Tauc gap or under 0.25 eV in r²SCAN. From that cut up to the foot of the range of Tauc's fit, or to 0.2 eV above the cut if that is higher, ε₂ is capped by a curve of Tauc's form, (1 − cut/E)², which is scaled to meet the spectrum there, so that ε₂ falls to zero with no step. That shape is a choice. The cut, and the share of ε₂ that the cap keeps, are the whole glass's. A nearly gapless cell's index can be a fifth from the others'. In plain r²SCAN this cell's gap is 0.86 eV at Γ, but 0.70 eV on the spectrum's mesh, so a gap at Γ overstates its band gap.", "check_against_measurements": {"summary": "Against measurements on chalcogenide films and glasses, this method's mean error, and its root-mean-square error in a change, were: density 3% low and 4% (32 cases, and 1 with no value); Young's modulus 14% low and 20% (32 cases); index 7% high and 11% (18 cases); dielectric constant κ 4% high and 24% (8 cases, and 2 with no value); Tauc gap 22% low and 29% (27 cases). Over amorphous materials of all sorts, they were 1% high and 2% for 50 bond lengths, and 1% high and 13% for 53 coordination numbers. Between like materials the Tauc gap did no better than predicting no change. There were too few cases to judge dielectric constant κ. No formation energy or thermal conductivity was compared. The check didn't have the cap on the spectrum, or our DFT code's relaxation, spectra and levels, so the errors with those are untested.", "properties": {"density": {"bar": "met", "least_change_taken_as_resolved": "10%"}, "Young's modulus": {"bar": "missed, with an error in a change of 20%, against a bar of 13% and 44% for predicting no change", "least_change_taken_as_resolved": "22%"}, "refractive index": {"bar": "missed, with an error in a change of 11%, against a bar of 3.5% and 22% for predicting no change", "least_change_taken_as_resolved": "13%"}, "mean bond length": {"bar": "missed, with an error in a change of 2.7% among films, against a bar of 2% and 22% for predicting no change", "least_change_taken_as_resolved": "4%"}, "mean coordination number": {"bar": "missed, with an error in a change of 13% (15% among films), against a bar of 10% and 69% for predicting no change", "least_change_taken_as_resolved": "17%"}}, "failed": {"Tauc gap, between like materials": "an error in a change of 29%, against a bar of 9% and 24% for predicting no change"}}, "atoms_in_the_cell": {"Sb": 46, "Se": 54}, "density_g_per_cm3": 5.367, "youngs_modulus_gpa": null, "mean_coordination": 2.64, "mean_bond_length_angstrom": 2.676, "formation_energy_ev_per_atom": -0.15, "refractive_index": 3.681, "tauc_gap_ev": 0.913, "bulk_modulus_gpa": null, "shear_modulus_gpa": null, "hse06_gap_between_levels_at_gamma_ev": 1.127, "failures": ["It gave no response to a field. As VASP had left it, its ε∞ was very uneven or far too large, as a level in the gap can make it, and is left out."], "structure_from_the_learned_potential": {"cubic_cell_side_angstrom": 14.371, "positions_angstrom": {"Sb": [[1.307, 6.736, 2.448], [13.378, 13.625, 8.723], [7.718, 4.253, 10.608], [9.306, 0.564, 13.188], [2.533, 4.61, 6.406], [3.921, 4.087, 0.677], [3.821, 6.476, 9.337], [14.357, 12.274, 5.0], [6.279, 12.098, 6.988], [1.803, 10.434, 1.266], [0.444, 6.687, 12.42], [3.016, 0.751, 4.52], [13.64, 8.843, 2.616], [0.918, 11.226, 11.101], [6.482, 4.051, 3.518], [5.671, 8.153, 1.206], [2.927, 12.552, 7.808], [11.784, 11.433, 13.56], [12.688, 2.648, 13.62], [12.07, 4.458, 2.644], [10.001, 12.073, 5.466], [11.207, 11.777, 9.402], [2.882, 8.375, 4.218], [14.062, 2.05, 6.014], [1.308, 0.57, 0.194], [4.324, 2.465, 9.975], [6.761, 6.65, 12.039], [4.55, 11.689, 14.368], [9.836, 8.324, 6.244], [10.294, 3.036, 12.042], [11.434, 11.449, 2.112], [13.926, 8.119, 9.031], [7.923, 0.932, 4.483], [4.728, 9.944, 10.127], [1.786, 3.993, 12.227], [4.964, 1.399, 0.018], [11.109, 1.677, 9.577], [8.812, 8.94, 13.795], [9.355, 8.28, 9.157], [6.063, 7.748, 6.354], [11.819, 0.771, 3.247], [10.654, 6.008, 13.509], [11.384, 7.141, 3.574], [7.259, 11.741, 2.713], [6.325, 13.7, 10.874], [10.338, 4.346, 7.124]], "Se": [[2.259, 7.221, 6.462], [5.763, 9.709, 13.109], [6.848, 5.816, 0.142], [12.628, 9.916, 10.615], [3.061, 0.678, 12.683], [5.648, 0.568, 8.681], [5.976, 13.555, 4.384], [13.688, 12.713, 2.431], [2.48, 8.032, 0.459], [11.322, 8.353, 0.176], [8.114, 6.32, 5.729], [0.644, 11.753, 13.724], [14.086, 2.635, 11.463], [10.691, 3.017, 4.374], [6.534, 2.724, 5.765], [11.567, 14.16, 5.637], [5.648, 4.376, 8.714], [8.609, 13.313, 7.26], [9.892, 4.585, 1.172], [4.841, 10.734, 2.45], [11.594, 10.7, 7.046], [8.124, 8.96, 1.941], [0.136, 4.563, 5.487], [11.994, 6.837, 6.145], [6.792, 7.919, 8.989], [12.537, 3.524, 8.355], [0.661, 1.26, 3.625], [13.09, 5.296, 14.101], [9.242, 11.334, 13.03], [9.056, 2.266, 8.134], [3.465, 12.186, 10.718], [4.217, 6.129, 11.882], [7.203, 10.064, 5.622], [7.35, 1.992, 2.139], [2.64, 12.425, 4.901], [0.538, 11.51, 8.02], [3.818, 10.113, 7.566], [1.849, 4.792, 8.966], [11.756, 14.048, 13.008], [3.305, 14.324, 1.757], [13.023, 6.275, 10.6], [5.131, 7.079, 3.705], [0.193, 13.719, 11.011], [6.072, 2.386, 11.944], [1.981, 1.424, 7.101], [3.903, 3.581, 3.248], [8.886, 14.099, 10.744], [6.809, 13.045, 0.532], [1.362, 3.314, 0.5], [1.798, 8.271, 10.384], [9.825, 5.749, 9.471], [9.907, 13.72, 2.153], [6.928, 11.335, 9.662], [14.337, 9.652, 4.985]]}}, "structure_relaxed_by_dft": {"cubic_cell_side_angstrom": 14.506, "positions_angstrom": {"Sb": [[1.33, 6.782, 2.458], [13.526, 13.671, 8.736], [7.982, 4.041, 10.512], [9.365, 0.719, 13.193], [2.566, 4.57, 6.573], [4.22, 4.211, 0.692], [3.969, 6.469, 9.482], [14.502, 12.257, 5.067], [6.412, 12.197, 7.079], [1.901, 10.568, 1.161], [0.461, 6.735, 12.885], [2.785, 0.81, 4.71], [13.767, 8.81, 2.583], [0.849, 11.308, 11.232], [6.213, 4.13, 3.292], [5.664, 8.43, 1.383], [2.919, 12.633, 7.972], [11.712, 11.652, 13.513], [13.029, 2.911, 13.918], [12.421, 4.492, 2.789], [10.18, 12.147, 5.486], [11.383, 11.808, 9.454], [2.788, 8.441, 4.308], [13.943, 2.245, 6.085], [1.385, 0.491, 0.225], [4.415, 2.519, 9.922], [7.156, 6.462, 11.933], [4.436, 11.913, 14.471], [9.95, 8.376, 6.292], [10.379, 3.157, 12.005], [11.41, 11.369, 1.973], [14.35, 7.977, 9.335], [7.825, 0.999, 4.463], [4.814, 10.139, 10.306], [1.937, 4.031, 12.781], [4.97, 1.443, 0.029], [11.363, 1.759, 9.615], [8.666, 9.099, 13.869], [9.484, 8.285, 9.202], [6.215, 7.904, 6.429], [12.144, 0.39, 3.109], [10.245, 5.824, 13.949], [11.586, 7.116, 3.695], [7.266, 11.99, 2.757], [6.44, 13.929, 10.934], [10.5, 4.403, 7.098]], "Se": [[2.387, 7.245, 6.548], [5.469, 9.942, 13.137], [7.463, 5.86, 14.435], [12.777, 9.942, 10.642], [3.002, 0.768, 12.772], [5.72, 0.556, 8.693], [5.887, 13.729, 4.512], [13.639, 12.724, 2.413], [2.62, 8.128, 0.557], [11.05, 8.292, 0.047], [8.208, 6.424, 5.731], [0.467, 11.69, 13.785], [14.238, 2.882, 11.703], [11.375, 3.007, 4.656], [6.669, 2.924, 5.673], [11.772, 14.214, 5.592], [5.494, 4.43, 8.527], [8.803, 13.377, 7.274], [10.061, 4.402, 1.61], [4.841, 10.824, 2.403], [11.738, 10.741, 7.096], [8.161, 9.269, 1.945], [0.18, 4.678, 5.572], [12.149, 6.919, 6.27], [6.907, 8.036, 9.02], [12.717, 3.703, 8.425], [0.413, 1.288, 3.649], [13.047, 5.51, 14.371], [9.192, 11.465, 13.02], [9.394, 2.168, 8.008], [3.448, 12.362, 10.733], [4.585, 6.06, 11.994], [7.374, 10.171, 5.692], [7.12, 1.968, 2.106], [2.586, 12.614, 4.87], [0.519, 11.548, 7.974], [3.979, 10.318, 7.607], [1.813, 4.993, 9.101], [11.798, 14.26, 13.287], [3.401, 0.082, 1.795], [13.261, 6.341, 10.985], [5.102, 7.256, 3.694], [0.088, 13.809, 11.056], [6.17, 2.428, 11.902], [1.875, 1.525, 7.169], [3.637, 3.705, 3.223], [9.022, 14.243, 10.795], [6.826, 13.226, 0.607], [1.06, 3.191, 0.602], [1.931, 8.323, 10.827], [10.102, 5.819, 9.543], [9.967, 13.543, 2.23], [7.02, 11.526, 9.791], [14.381, 9.634, 4.964]]}}, "structure_as_vasp_had_left_it": {"cubic_cell_side_angstrom": 14.483, "positions_angstrom": {"Sb": [[1.272, 6.768, 2.4], [13.518, 13.653, 8.739], [7.886, 4.059, 10.62], [9.421, 0.621, 13.202], [2.539, 4.565, 6.532], [4.058, 4.16, 0.742], [3.901, 6.423, 9.462], [14.458, 12.235, 5.109], [6.386, 12.176, 7.063], [1.926, 10.548, 1.217], [0.441, 6.718, 12.684], [2.827, 0.823, 4.688], [13.742, 8.855, 2.611], [0.898, 11.348, 11.292], [6.368, 4.07, 3.503], [5.698, 8.207, 1.22], [2.888, 12.599, 7.989], [11.845, 11.565, 13.572], [12.966, 2.735, 13.899], [12.27, 4.514, 2.731], [10.162, 12.192, 5.471], [11.325, 11.844, 9.475], [2.835, 8.386, 4.211], [13.921, 2.285, 6.037], [1.403, 0.58, 0.279], [4.3, 2.471, 9.877], [7.053, 6.428, 12.102], [4.54, 11.817, 14.476], [9.94, 8.393, 6.318], [10.335, 3.146, 12.08], [11.458, 11.45, 2.053], [14.207, 8.096, 9.258], [7.891, 0.91, 4.49], [4.852, 10.053, 10.286], [1.822, 3.985, 12.381], [5.007, 1.428, 0.057], [11.315, 1.791, 9.627], [8.818, 9.051, 13.843], [9.398, 8.277, 9.235], [6.176, 7.892, 6.37], [12.151, 0.521, 3.126], [10.474, 5.931, 13.771], [11.533, 7.157, 3.714], [7.289, 11.885, 2.729], [6.404, 13.912, 10.946], [10.413, 4.427, 7.109]], "Se": [[2.418, 7.24, 6.483], [5.683, 9.884, 13.12], [6.993, 5.78, 0.118], [12.682, 9.957, 10.663], [3.06, 0.734, 12.8], [5.659, 0.51, 8.682], [5.941, 13.646, 4.447], [13.696, 12.775, 2.48], [2.52, 8.111, 0.47], [11.233, 8.331, 0.17], [8.205, 6.428, 5.715], [0.614, 11.898, 13.836], [14.096, 2.795, 11.611], [11.195, 3.019, 4.568], [6.638, 2.778, 5.781], [11.769, 14.26, 5.606], [5.382, 4.375, 8.485], [8.757, 13.414, 7.263], [9.945, 4.613, 1.463], [4.879, 10.782, 2.399], [11.694, 10.777, 7.097], [8.14, 9.102, 1.893], [0.147, 4.725, 5.517], [12.116, 6.903, 6.298], [6.829, 7.966, 8.997], [12.664, 3.702, 8.371], [0.51, 1.389, 3.588], [13.041, 5.358, 14.251], [9.298, 11.461, 13.102], [9.296, 2.221, 8.092], [3.454, 12.279, 10.775], [4.436, 5.995, 11.974], [7.379, 10.157, 5.679], [7.229, 1.983, 2.155], [2.576, 12.593, 4.927], [0.499, 11.492, 8.036], [3.967, 10.285, 7.618], [1.705, 5.007, 9.037], [11.875, 14.146, 13.088], [3.432, 0.064, 1.825], [13.136, 6.371, 10.854], [5.12, 7.145, 3.63], [0.228, 13.871, 11.0], [6.078, 2.379, 11.872], [1.805, 1.545, 7.154], [3.781, 3.637, 3.307], [8.979, 14.242, 10.767], [6.863, 13.209, 0.604], [1.321, 3.352, 0.435], [1.845, 8.326, 10.756], [10.009, 5.801, 9.536], [10.013, 13.65, 2.195], [7.014, 11.497, 9.762], [14.405, 9.613, 5.002]]}}, "notes_on_the_results": {"why_null": "Values of youngs_modulus_gpa, bulk_modulus_gpa and shear_modulus_gpa that aren't known to be sound are left out."}, "run_times": ["melt and quench on a learned NEP in LAMMPS, and an anneal on PET-MAD-S 1.6, 6 runs (100 atoms): 689 to 873 s each on 4 vCPUs (Intel Xeon).", "r²SCAN+rVV10 relaxation in our DFT code, 6 runs (100 atoms): 82 to 533 s each on 8 vCPUs (AMD EPYC, Intel Xeon).", "r²SCAN optical spectrum and HSE06 levels in our DFT code, 6 runs (100 atoms): 172 to 287 s each on 16 vCPUs (Intel Xeon)."]}